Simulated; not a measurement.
{"material": "amorphous SiO₂/largely crystalline HfO₂ with an oxide layer of Mg, at 3.6×10¹⁴ cations/cm²", "family": "thinner and thicker dipole layers between amorphous silica and largely crystalline hafnia", "design": {"dopant": "Mg", "codopant": null, "share": 50, "cations": 4}, "added_cations_1e14_per_cm2": {"Mg": 3.63}, "method": "Learned potentials made this structure. NEP89 quenched the two films, and PET-MAD relaxed them, and then, with every mass set to 25 u, melted the middle of the stack at 5000 K, held it at 3200 K for 4.5 ps, cooled it to 1400 K in 9 ps and then to 100 K, and relaxed it. r²SCAN at 500 eV (PAW, Γ point, dipole correction) then relaxed it for up to 12 steps, towards 0.12 eV/Å. Atoms tagged 0 stayed where the potentials put them, and those tagged 2 moved as one body. The undoped stacks' and crystalline oxides' values were calculated beforehand in the DFT code, with the same PAW files. A threshold shift is the vacuum step of a blank, which is the same stack with a layer of HfO₂, less this stack's. The blank's layer has as many cations as this one. What HSE06 adds to the blank is taken from a blank with eight. No cell was tested for whether bonds still join the silica to the hafnia.", "check_against_measurements": "At this dose the method failed its check. With La, Al and Y, mean shifts from the blank were 0.165 V off, where predicting no shift gives 0.166, though the three came out in the measured order. From the stack with no layer, which wasn't the check's zero, they were 0.05 V off. The measured values were interpolated or scaled from other doses, and the other elements and quantities are unchecked at this one. Measured with Mg alone, in other stacks: −0.2 V (Ritzenthaler et al., ICICDT 2015) and −0.5 V (Sato et al., VLSI Symposium 2008), both at unknown doses.", "limits": "There is no silicon channel, gate metal or fixed charge, and the layer was put at the interface by hand. The potentials have no explicit long-range electrostatics. PET-MAD's energies favour large dipoles more than r²SCAN's do, so it probably exaggerates differences between layers. The slab's free faces can set its gap. The melt's height is fixed by an assumed volume for each oxide, which the added thickness mostly repeats.", "note": "This is one small glass. Its step scatters from glass to glass by 0.6 to 1.2 V, depending on the layer, so only the mean of many is a prediction. A state's shares are as the DFT code divides it among the atoms, and another division would give other shares.", "zero_of_the_shifts": "The blank only adds HfO₂ to HfO₂, which should shift nothing, yet its vacuum step lies 0.21 ± 0.05 V from that of the stack with no layer, for an unknown cause. So the zero of these shifts is unsure by about that much, and those from the blank were mostly more negative than the measured ones.", "threshold_shift_of_all_cells_V": {"mean": -0.235, "standard_error": 0.078, "cells": 127, "mean_from_the_stack_with_no_layer": -0.021}, "r2SCAN": {"vacuum_step_hafnia_less_silica_eV": -1.438, "slab_gap_eV": 3.847, "highest_filled_state_shares": {"O": 0.95, "Si": 0.03, "Hf": 0.02, "Mg": 0.01}, "lowest_empty_state_shares": {"O": 0.44, "Si": 0.0, "Hf": 0.56, "Mg": 0.0}, "threshold_shift_V": -0.38, "largest_force_left_eV_per_angstrom": 0.104, "dopants": {"Mg": {"effective_coordination_number": 3.92, "oxygen_bond_angstrom": 2.029, "share_of_its_oxygens_on_Si": 0.69, "share_of_its_oxygens_on_Hf": 0.75}}, "Si_O_Si_bridges": 38, "oxygens_on_one_Si": 20, "O_O_bonds": 0}, "structure_from_the_learned_potentials": {"cell_angstrom": [10.5, 10.5, 28.0], "elements": "O O O Si O O Si Si O O O O O O Si O O Si Si O O O Si O O Si Si Si Si O O O Si Si O O O O O O O O O Si O Si O O O O O O Si Si Si O Si O Si O Si O O Si O Si Si O O O O O O O Hf Hf O O O Hf O O O Hf O Hf Hf O O O O Hf O Hf O O Hf O Hf O Hf O O Hf O Hf O O O O O O Hf O O O O Hf Hf Hf O O O O O Hf O Hf O O O Hf Hf Hf O O Hf O Hf O O O O O O O Mg O Mg Mg O Mg", "tags": "01010100010011000111100111110000001010000111001100110011100000001111001121211112211112222111111121111222212212222111221122211112121121122122112111111111", "positions_angstrom": [[1.491, 1.993, 9.12], [2.163, 4.117, 10.586], [9.067, 2.102, 5.614], [3.898, 4.761, 14.87], [9.126, 8.83, 7.772], [4.927, 0.562, 14.18], [10.117, 4.784, 8.496], [3.852, 3.66, 6.783], [1.049, 8.034, 7.838], [4.69, 8.77, 10.44], [8.272, 7.332, 5.771], [5.706, 0.946, 8.341], [7.411, 1.852, 10.282], [0.218, 10.262, 8.819], [5.2, 6.271, 7.398], [8.322, 10.027, 5.576], [3.523, 3.583, 8.343], [1.01, 0.65, 9.854], [10.25, 5.784, 13.799], [8.938, 4.808, 13.777], [6.285, 0.305, 18.337], [2.605, 4.09, 5.871], [10.39, 8.672, 8.774], [10.109, 1.284, 17.101], [3.319, 5.134, 16.371], [0.687, 1.54, 12.575], [6.163, 9.22, 10.882], [0.754, 4.375, 11.337], [1.323, 4.971, 6.245], [8.034, 4.657, 5.968], [4.728, 7.453, 6.392], [4.507, 6.543, 8.845], [7.152, 0.854, 9.092], [3.943, 8.838, 6.688], [2.476, 7.519, 10.444], [4.949, 4.838, 6.693], [10.167, 4.692, 10.116], [9.481, 3.463, 7.792], [6.614, 1.457, 5.895], [8.233, 0.871, 7.873], [0.058, 4.29, 5.506], [7.154, 9.773, 9.744], [5.795, 10.456, 11.924], [3.771, 7.851, 9.484], [1.112, 4.947, 7.873], [1.286, 8.006, 6.226], [0.123, 0.921, 11.172], [3.742, 1.96, 10.514], [4.82, 10.1, 6.261], [6.773, 6.34, 7.659], [0.442, 3.118, 12.33], [10.43, 8.177, 10.341], [9.26, 3.594, 6.175], [5.319, 1.043, 6.751], [2.821, 2.912, 9.652], [4.066, 8.677, 13.424], [0.6, 0.091, 16.737], [9.29, 6.03, 7.856], [9.034, 8.709, 6.147], [0.013, 8.662, 5.498], [8.076, 6.075, 6.775], [2.578, 8.879, 5.837], [1.52, 6.485, 5.748], [8.101, 0.973, 6.25], [6.701, 8.04, 11.85], [3.834, 7.669, 14.694], [1.424, 8.578, 11.114], [1.016, 8.818, 12.628], [3.565, 8.89, 8.267], [4.25, 2.17, 6.355], [2.092, 10.024, 10.532], [2.277, 1.165, 12.905], [6.981, 5.477, 21.796], [7.686, 4.122, 18.775], [4.269, 5.714, 21.896], [3.962, 5.298, 18.268], [9.622, 7.296, 13.65], [2.738, 7.992, 15.847], [7.729, 7.88, 17.751], [4.386, 1.812, 21.935], [8.293, 0.363, 21.938], [1.855, 0.575, 15.844], [4.937, 3.54, 18.53], [7.444, 4.206, 14.932], [0.637, 5.603, 15.143], [7.051, 7.405, 21.109], [1.487, 3.67, 20.327], [5.348, 7.427, 22.329], [0.067, 3.595, 21.915], [7.554, 5.559, 16.283], [10.252, 6.927, 17.654], [4.58, 1.509, 18.208], [5.413, 7.916, 15.306], [10.048, 9.384, 14.008], [8.336, 1.523, 19.558], [3.652, 6.164, 14.08], [9.644, 9.185, 21.731], [2.244, 6.771, 18.608], [1.052, 5.519, 17.101], [2.184, 4.268, 18.483], [8.969, 2.605, 17.977], [8.11, 8.163, 22.502], [8.396, 6.288, 19.965], [9.26, 5.214, 21.49], [5.776, 2.061, 20.502], [2.948, 8.66, 17.825], [2.8, 2.221, 20.854], [4.98, 5.502, 20.081], [4.677, 7.339, 17.894], [2.415, 5.127, 21.333], [3.064, 0.104, 22.095], [8.568, 9.118, 20.02], [6.471, 3.983, 20.348], [4.617, 1.996, 16.262], [3.256, 9.294, 19.799], [10.154, 9.465, 15.981], [10.343, 6.874, 21.975], [4.259, 9.041, 21.565], [3.198, 1.492, 14.738], [6.014, 9.261, 13.795], [4.717, 3.762, 22.41], [5.577, 0.122, 22.056], [8.104, 3.402, 21.394], [2.801, 1.106, 18.703], [1.002, 9.685, 18.069], [6.016, 8.787, 17.271], [9.971, 4.316, 17.457], [9.471, 1.906, 21.272], [4.289, 9.936, 17.162], [0.292, 0.457, 21.883], [6.85, 9.957, 15.618], [6.38, 1.365, 15.486], [6.913, 0.222, 20.43], [8.505, 5.922, 17.947], [3.083, 3.436, 14.407], [2.962, 7.455, 21.791], [1.773, 0.325, 20.362], [5.484, 4.441, 14.781], [1.379, 6.932, 20.584], [5.884, 8.876, 20.162], [0.343, 2.023, 19.732], [0.178, 5.274, 19.974], [0.921, 8.901, 20.698], [7.669, 2.681, 16.392], [10.318, 0.856, 13.732], [8.207, 9.472, 13.307], [9.515, 8.727, 18.174], [0.614, 5.611, 12.389], [3.711, 0.386, 11.576], [7.025, 1.571, 12.076], [7.08, 2.285, 13.867], [8.573, 7.847, 12.113]]}, "structure_after_r2SCAN": {"cell_angstrom": [10.5, 10.5, 28.0], "elements": "O O O Si O O Si Si O O O O O O Si O O Si Si O O O Si O O Si Si Si Si O O O Si Si O O O O O O O O O Si O Si O O O O O O Si Si Si O Si O Si O Si O O Si O Si Si O O O O O O O Hf Hf O O O Hf O O O Hf O Hf Hf O O O O Hf O Hf O O Hf O Hf O Hf O O Hf O Hf O O O O O O Hf O O O O Hf Hf Hf O O O O O Hf O Hf O O O Hf Hf Hf O O Hf O Hf O O O O O O O Mg O Mg Mg O Mg", "tags": "01010100010011000111100111110000001010000111001100110011100000001111001121211112211112222111111121111222212212222111221122211112121121122122112111111111", "positions_angstrom": [[1.491, 1.993, 9.12], [2.217, 4.155, 10.53], [9.067, 2.102, 5.614], [4.143, 5.306, 14.532], [9.126, 8.83, 7.772], [5.266, 1.032, 13.975], [10.117, 4.784, 8.496], [3.852, 3.66, 6.783], [1.049, 8.034, 7.838], [4.766, 8.722, 10.414], [8.272, 7.332, 5.771], [5.706, 0.946, 8.341], [7.411, 1.918, 10.217], [0.177, 10.268, 8.898], [5.2, 6.271, 7.398], [8.322, 10.027, 5.576], [3.523, 3.583, 8.343], [1.035, 0.667, 9.879], [10.437, 6.112, 13.607], [9.189, 5.074, 13.621], [6.62, 0.899, 18.0], [2.605, 4.09, 5.871], [10.39, 8.672, 8.774], [10.411, 1.832, 16.78], [3.688, 5.689, 16.076], [0.834, 1.761, 12.581], [6.191, 9.292, 10.835], [0.836, 4.514, 11.28], [1.323, 4.971, 6.245], [8.034, 4.657, 5.968], [4.728, 7.453, 6.392], [4.507, 6.543, 8.845], [7.152, 0.854, 9.092], [3.943, 8.838, 6.688], [2.503, 7.535, 10.441], [4.949, 4.838, 6.693], [10.186, 4.732, 10.106], [9.481, 3.463, 7.792], [6.614, 1.457, 5.895], [8.233, 0.871, 7.873], [0.058, 4.29, 5.506], [7.213, 9.774, 9.695], [5.834, 10.612, 11.746], [3.793, 7.854, 9.48], [1.112, 4.947, 7.873], [1.286, 8.006, 6.226], [0.255, 1.034, 11.236], [3.749, 1.929, 10.504], [4.82, 10.1, 6.261], [6.773, 6.34, 7.659], [0.523, 3.322, 12.339], [10.439, 8.204, 10.368], [9.26, 3.594, 6.175], [5.319, 1.043, 6.751], [2.836, 2.897, 9.648], [4.11, 9.271, 13.237], [0.892, 0.621, 16.478], [9.29, 6.03, 7.856], [9.034, 8.709, 6.147], [0.013, 8.662, 5.498], [8.076, 6.075, 6.775], [2.578, 8.879, 5.837], [1.52, 6.485, 5.748], [8.101, 0.973, 6.25], [6.791, 8.239, 11.906], [3.932, 8.175, 14.438], [1.478, 8.608, 11.109], [1.15, 8.966, 12.618], [3.565, 8.89, 8.267], [4.25, 2.17, 6.355], [2.128, 10.034, 10.491], [2.434, 1.466, 12.871], [7.351, 6.077, 21.496], [8.059, 4.694, 18.498], [4.639, 6.314, 21.596], [4.307, 5.917, 17.97], [9.688, 7.568, 13.479], [2.878, 8.451, 15.65], [8.045, 8.4, 17.487], [4.756, 2.411, 21.636], [8.663, 0.962, 21.638], [2.199, 1.06, 15.651], [5.311, 4.161, 18.251], [7.625, 4.642, 14.712], [0.91, 6.059, 14.888], [7.42, 8.004, 20.81], [1.857, 4.27, 20.027], [5.717, 8.027, 22.029], [0.437, 4.194, 21.615], [7.822, 6.021, 16.046], [10.593, 7.497, 17.347], [4.933, 2.161, 17.969], [5.517, 8.346, 15.044], [10.165, 9.626, 13.924], [8.69, 2.104, 19.269], [3.744, 6.692, 13.761], [10.013, 9.784, 21.431], [2.585, 7.375, 18.339], [1.401, 6.108, 16.822], [2.552, 4.876, 18.201], [9.345, 3.185, 17.69], [8.479, 8.762, 22.203], [8.766, 6.887, 19.665], [9.629, 5.814, 21.19], [6.146, 2.66, 20.203], [3.237, 9.276, 17.545], [3.17, 2.82, 20.554], [5.349, 6.101, 19.781], [4.98, 7.921, 17.664], [2.785, 5.726, 21.033], [3.434, 0.703, 21.795], [8.938, 9.717, 19.721], [6.841, 4.582, 20.048], [4.979, 2.554, 16.016], [3.634, 9.922, 19.501], [10.416, 9.913, 15.879], [10.712, 7.474, 21.676], [4.628, 9.64, 21.265], [3.538, 1.984, 14.544], [6.24, 9.623, 13.647], [5.086, 4.361, 22.11], [5.947, 0.721, 21.756], [8.474, 4.001, 21.094], [3.15, 1.733, 18.395], [1.339, 10.301, 17.854], [6.322, 9.334, 17.106], [10.341, 4.881, 17.188], [9.84, 2.506, 20.973], [4.615, 10.469, 16.829], [0.661, 1.056, 21.583], [7.163, 10.317, 15.409], [6.722, 1.751, 15.351], [7.283, 0.821, 20.13], [8.854, 6.467, 17.647], [3.372, 3.917, 14.156], [3.332, 8.054, 21.491], [2.142, 0.924, 20.062], [5.729, 5.069, 14.345], [1.749, 7.531, 20.284], [6.254, 9.475, 19.862], [0.687, 2.643, 19.419], [0.54, 5.871, 19.675], [1.291, 9.5, 20.399], [7.95, 3.16, 16.188], [10.516, 1.08, 13.769], [8.38, 9.81, 13.105], [9.835, 9.274, 17.881], [0.776, 5.861, 12.199], [3.718, 0.352, 11.663], [6.817, 1.903, 11.982], [7.277, 2.707, 13.71], [8.718, 8.175, 11.899]]}, "run_times": ["melt and quench of 2 cells with the learned potential PET-MAD, 64 runs (152 atoms): 2,771 to 5,399 s each on 4 vCPUs (AMD EPYC, Intel Xeon).", "r²SCAN relaxation, 128 runs (152 atoms): 72 to 537 s each on 16 vCPUs (AMD EPYC, Intel Xeon).", "HSE06 single point, 4 runs (152 atoms): 340 to 747 s each on 16 vCPUs (AMD EPYC, Intel Xeon)."]}